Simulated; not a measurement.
{"formula": "Rb2LiNp2Se6", "space_group": "C2/m", "property": "altermagnetism and spin splitting", "method": {"name": "r²SCAN+rVV10", "program": "dft", "known_error": "Its classing of a given order agreed with a second analysis for all 137 antiferromagnets in our tests, so it is as sure as the calculated order and structure."}, "notes": ["These values belong to the calculated collinear order, which may well not be the real one, and another order would have others.", "The values leave out spin–orbit coupling.", "The remaining notes are on the crystal's structure and ground state.", "A partly filled 5f shell has several states in r²SCAN, and a calculation can end in one that is up to 0.1 eV per atom above the lowest, with another gap and another ranking of the magnetic orders.", "The moments on neptunium are the spins alone, without the orbital moment, which opposes the spin and is usually as large or larger. The real moments on neptunium, and their order, may be quite different, or they may vanish.", "r²SCAN puts the filled 5f levels of neptunium too high and the empty ones too low, so the real gap may be much wider than r²SCAN's.", "r²SCAN+rVV10 can choose the wrong magnetic order, or give one to a crystal that really has none."], "caution": "The crystal's structure or ground state is in some doubt; see the notes after the results.", "values": {"is_altermagnet": false, "largest_spin_moment_within_a_sphere_μB": 2.83}, "structure": {"cell": {"a": 7.12, "b": 12.441, "c": 8.251, "beta": 105.74}, "sites": [["Rb", "4g", 0, 0.1598, 0], ["Li", "2c", 0, 0, 0.5], ["Np", "4h", 0, 0.3345, 0.5], ["Se", "4i", 0.2871, 0, 0.3084], ["Se", "8j", 0.2325, 0.1725, 0.6889]], "relaxed_in": "r²SCAN+rVV10", "starting_structure": "a calculated one from the Alexandria database"}, "ground_state": {"method": "r²SCAN+rVV10", "program": "dft", "energy_above_hull_meV_per_atom": 95, "magnetic_order": "antiferromagnetic"}, "notes_on_the_results": {"notes": ["In the calculated order, spins are parallel out to 4.12 Å, and opposed in half of the Np–Np pairs at 4.13 Å. The real crystal's pattern can be another.", "It isn't an altermagnet, since a translation takes one spin's atoms to the other's, which makes the two spins' bands the same at every k-point. None of the orders that were searched is one.", "The remaining notes are on the crystal's structure and ground state.", "In its magnetic order, a distortion strains the crystal by up to 1.5% and shifts atoms by up to 0.04 Å, which is averaged out in the structure that is given.", "The ground state's band edges weren't searched for again with spin–orbit coupling, so its gap with that may be too wide."]}}